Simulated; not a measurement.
{"formula": "CsCd4As3", "space_group": "P4/mmm", "property": "Bader charges", "method": {"name": "r²SCAN+rVV10, with Bader's analysis of the density", "program": "our DFT code", "known_error": "In our tests on over 100 crystals, our DFT code's and VASP's mean charges of an element differed by 0.01 e in the median, and by about 0.3 e at most, in perchlorates, where our DFT code's match a calculation with all the electrons."}, "notes": ["Sites are numbered by element in the order of the structure's list, and are given only where an element's atoms differ by 0.05 e or more.", "A Bader charge is not an oxidation state: in a salt it's usually smaller, and in an alloy it also counts how the atoms share the space.", "Our own script averages the atoms' charges, and gives any maximum of the density on a bond between two like atoms of a non-metal or metalloid to those atoms."], "caution": "The crystal's structure or ground state is in some doubt; see the notes after the results.", "values": {"mean_charges_e": {"Cs": 0.77, "Cd": 0.5, "As": -0.92}, "charges_of_unlike_sites_e": {"As1": -0.99, "As2": -0.88}, "mean_basin_volumes_Å3": {"Cs": 38.1, "Cd": 21.5, "As": 31.4}}, "structure": {"cell": {"a": 4.498, "c": 10.788}, "sites": [["Cs", "1a", 0, 0, 0], ["Cd", "4i", 0, 0.5, 0.3365], ["As", "1b", 0, 0, 0.5], ["As", "2h", 0.5, 0.5, 0.1981]], "relaxed_in": "r²SCAN+rVV10", "starting_structure": "a measured one from the Crystallography Open Database"}, "ground_state": {"method": "r²SCAN+rVV10", "program": "our DFT code", "energy_above_hull_meV_per_atom": 0, "magnetic_order": "none"}, "notes_on_the_results": {"notes": ["The remaining notes are on the crystal's structure and ground state.", "An estimate puts this formula's other structure higher. It rests on a stored DFT result in our DFT code's r²SCAN, shifted by a fit to the scale of our DFT code's r²SCAN+rVV10. Only the shift depends on a structure that a learned potential relaxed.", "At its size, the gap in r²SCAN+rVV10 is typically 20 to 40% too narrow, by our tests, and can be under half the real one."]}, "run_times": {"this_property": ["Our DFT code, r²SCAN+rVV10 single point with Bader charges (8 atoms, 196 k-points): 16 s on 4 vCPUs (AMD EPYC)."]}}